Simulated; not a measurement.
{"formula": "CsY(SeO3)2", "space_group": "Pa-3", "property": "effective masses", "method": {"name": "r²SCAN without spin–orbit coupling or phonons, as the bare bands' conductivity masses, averaged over each edge's carriers at 300 K", "program": "The DFT code and BoltzTraP2 26.3.1", "known_error": "In our tests against HSE06 with spin–orbit coupling, r²SCAN's mean masses were 8% off for the electrons of 12 semiconductors and 13% off for the holes of nine, which were mostly too light."}, "notes": ["The distance to the next band is the least at one k-point, among the states within 0.1 eV of the edge.", "The remaining notes are on the crystal's structure and ground state.", "The gap in r²SCAN is typically 20 to 30% too narrow, by our tests."], "values": {"electron_mass_mₑ": 1.1, "electron_density_of_states_mass_mₑ": 2.1, "effective_density_of_conduction_states_at_300_K_per_cm3": 7.9e+19, "conduction_bottom_at": "Γ", "distance_to_the_next_conduction_band_eV": 0.0, "hole_mass_mₑ": 1.6, "hole_density_of_states_mass_mₑ": 1.5, "effective_density_of_valence_states_at_300_K_per_cm3": 4.6e+19, "valence_top_at": "Γ", "distance_to_the_next_valence_band_eV": 0.32}, "structure": {"cell": {"a": 8.857}, "sites": [["Cs", "4a", 0, 0, 0], ["Y", "4b", 0.5, 0.5, 0.5], ["Se", "8c", 0.2379, 0.2379, 0.2379], ["O", "24d", 0.0821, 0.1796, 0.6614]], "relaxed_in": "r²SCAN", "starting_structure": "a measured one from the Crystallography Open Database"}, "ground_state": {"method": "r²SCAN", "program": "dft", "energy_above_hull_meV_per_atom": 0, "magnetic_order": "none"}, "notes_on_the_results": {"notes": ["Three bands meet at the conduction bottom, to within 5 meV."]}, "run_times": {"this_property": ["r²SCAN single point with band energies, 5 runs (40 atoms, 3×3×3 k-mesh): from 14 s (bands at 11 k-points) to 1.7 min (bands at 320 k-points) on 16 vCPUs (AMD EPYC), summing to 5.5 min.", "BoltzTraP2, band interpolation and Boltzmann transport (40 atoms, 10 bands, 197 irreducible k-points): 4 s on 4 vCPUs (AMD EPYC).", "Together these used 88 vCPU-minutes."]}}